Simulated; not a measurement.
{"formula": "BaPdPtSb2", "space_group": "I4/mmm", "property": "phonon-limited electrical resistivity", "method": {"name": "Harmonic phonons and their coupling to the electrons by linear response in r²SCAN, without spin–orbit coupling, and then the Boltzmann equation, whose result our own script scales to the converged plasma energy", "program": "dft", "known_error": "In our tests it gave 0.35 to 1.6 times the measured resistivities of 37 compounds, and typically 0.85 times."}, "notes": ["The mesh of phonons stands for a supercell 14 Å wide. The electrons' smearing of 0.4 eV, with which the phonons were calculated, can hide a weak charge-density wave. For the sums over the Fermi surface, the phonons and their coupling were interpolated onto a much denser mesh.", "The resistivity that is given without an axis is the inverse of the conductivity's mean over directions, the mean free path is a mean too, and the plasma energy a root mean square.", "Spin–orbit coupling is left out, which may matter with Pt.", "In our tests on 20 superconductors, λ in r²SCAN was typically 1.5 times the value inferred from experiment."], "caution": "Some of these results are doubtful; see the notes after them.", "values": {"resistivity_300K_microohm_cm": 36, "resistivity_by_axis_300K_microohm_cm": {"a": 29, "c": 73}, "resistivity_rise_300K_percent_per_K": 0.35, "resistivity_77K_microohm_cm": 7.4, "resistivity_of_8nm_wire_along_best_of_three_axes_300K_microohm_cm": 45, "current_weighted_mean_free_path_300K_nm": 8.1, "drude_lifetime_300K_fs": 9.6, "electronic_thermal_conductivity_by_wiedemann_franz_300K_W_per_m_K": 20, "plasma_energy_eV": 3.7, "plasma_energy_by_axis_eV": {"a": 4.2, "c": 2.5}, "root_mean_square_fermi_speed_1e6_m_per_s": 0.61, "states_of_both_spins_at_fermi_level_per_eV_per_atom": 0.36, "electron_phonon_coupling_lambda": 0.44, "transport_electron_phonon_coupling": 0.43, "phonon_energy_below_which_half_of_the_transport_coupling_lies_meV": 9.6, "phonon_energy_below_which_half_of_the_resistivity_at_77K_lies_meV": 8.9}, "structure": {"cell": {"a": 4.718, "c": 21.84}, "sites": [["Ba", "4e", 0, 0, 0.1216], ["Pd", "4c", 0, 0.5, 0], ["Pt", "4e", 0, 0, 0.3081], ["Sb", "4d", 0, 0.5, 0.25], ["Sb", "4e", 0, 0, 0.4314]], "relaxed_in": "r²SCAN+rVV10", "starting_structure": "a calculated one, made by putting other elements into a structure from the Materials Project or the Crystallography Open Database and relaxing it with the learned potential PET-OMat"}, "ground_state": {"method": "r²SCAN+rVV10", "program": "dft", "energy_above_hull_meV_per_atom": 11, "magnetic_order": "none"}, "notes_on_the_results": {"notes": ["The values aren't for the structure given, but for the one to which it relaxes again in r²SCAN without dispersion forces, where its volume is 1.6% larger.", "In μΩ cm, the resistivity is 1207 times the transport coupling, λ_tr, over the square of the plasma energy in eV, times 0.98 for how fully 300 K excites the phonons, and times 0.99 for the rest: the current favours the states that scatter least, and the bands change within kT of the Fermi level. The rise with temperature and the value at 77 K are by Ziman's formula, which at 77 K lay 10 to 80% above the full Boltzmann equation in our tests.", "The wire is a square one along a, the best of three directions at right angles, whose walls scatter every electron diffusely. Wires in other directions may differ: in our two tests on cubic metals, they gave up to 7% more in NiAl, and about twice as much in ReO₃.", "The mean free path isn't scaled to the converged plasma energy, and its convergence with the mesh for the Fermi surface wasn't checked. With an eighth of the points on the mesh for the Fermi surface, the resistivity comes out 1% lower, and the wire's differs by 1%. The full mesh's density of states is within 3% of the converged one. The phonons' own mesh wasn't refined. The phonons were calculated directly at none of the wavevectors that would double the primitive cell, so an instability there could be missed."]}, "run_times": {"this_property": ["r²SCAN single point, 2 runs (10 atoms): 8 s (75 k-points) and 24 s (512 k-points) on 4 vCPUs (Intel Xeon).", "r²SCAN relaxation (10 atoms, 243 k-points, 5 steps): 12 s on 16 vCPUs (Intel Xeon).", "r²SCAN DFPT electron–phonon coupling with its ground state, Boltzmann resistivity and Eliashberg equations (10 atoms, 72 k-points, 9-point q-mesh, 1,944-point fine k- and q-mesh): 15 min on 60 vCPUs (Intel Xeon).", "Together these used 15 vCPU-hours."]}}